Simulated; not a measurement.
{"formula": "Ti4ZnInO2", "space_group": "P-6m2", "property": "Bader charges", "method": {"name": "r²SCAN, with Bader's analysis of the density", "program": "our DFT code", "known_error": "In our tests on over 100 crystals, our DFT code's and VASP's mean charges of an element differed by 0.01 e in the median, and by about 0.3 e at most, in perchlorates, where our DFT code's match a calculation with all the electrons."}, "notes": ["Sites are numbered by element in the order of the structure's list, and are given only where an element's atoms differ by 0.05 e or more.", "A Bader charge is not an oxidation state: in a salt it's usually smaller, and in an alloy it also counts how the atoms share the space.", "Our own script averages the atoms' charges, and gives any maximum of the density on a bond between two like atoms of a non-metal or metalloid to those atoms.", "Electrons between the atoms, as in an electride, count as an atom's unless the density has a maximum there."], "structure": {"cell": {"a": 3.016, "c": 13.775}, "sites": [["Ti", "2g", 0, 0, 0.3278], ["Ti", "2h", "1/3", "2/3", 0.1556], ["Zn", "1a", 0, 0, 0], ["In", "1d", "1/3", "2/3", 0.5], ["O", "2i", "2/3", "1/3", 0.2396]], "relaxed_in": "r²SCAN", "starting_structure": "a calculated one from the Open Quantum Materials Database"}, "values": {"mean_charges_e": {"Ti": 1.23, "Zn": -1.0, "In": -0.84, "O": -1.54}, "charges_of_unlike_sites_e": {"Ti1": 1.17, "Ti2": 1.29}, "mean_basin_volumes_Å3": {"Ti": 11.2, "Zn": 20.2, "In": 23.3, "O": 10.2}}, "ground_state": {"method": "r²SCAN", "program": "our DFT code", "energy_above_hull_meV_per_atom": 133, "magnetic_order": "none"}, "run_times": {"this_property": ["Our DFT code, r²SCAN single point with Bader charges (8 atoms, 1,024 k-points): 78 s on 4 vCPUs (Intel Xeon)."]}}